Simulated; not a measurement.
{"formula": "Ti5MoPd4", "space_group": "P4/mmm", "property": "orbital make-up of the electronic states", "method": {"name": "r²SCAN, with Löwdin's projections of the states", "program": "our DFT code", "known_error": "In our tests on 61 crystals, our DFT code and VASP agreed within 0.05 eV on a centre and 1 point on a share nine times in ten, but another choice of orbitals often changes a share by 10 to 60% of itself, and typically moves a centre by 0.1 eV, or by 0.3 for an early metal's d and 0.7 for a metal's p."}, "notes": ["Our DFT code projects the states on free atoms' orbitals, made orthogonal by Löwdin's method, and our own script averages over energy, so counts and shares are approximate.", "A shell's centre is the mean energy of the middle 80% of its filled states, over all its element's atoms, and its marks are the means around their 10% and 90% points. Its count includes its share of the bonds, so a formally empty shell has one too.", "Energies are from the Fermi level, and states are counted down to −12 eV, or −17 for Ti 3d and Mo 4d. A shell may have gaps between its marks, so its centre is a mean and needn't be a level. Weight in a distant band can pull a mark far out, and the centre too.", "Densities of states are of both spins, and are converged to about 5%, except beside narrow peaks and in dips. Those at the Fermi level are averaged over about 0.1 eV, so beside a steep edge they take in its tail.", "The rest of the states lies in shells that aren't named, such as most elements' outer s, or in no orbital, as between the atoms. Most metals' empty p shells aren't projected on, so their neighbours' counts and shares take in part of that weight.", "The remaining notes are on the crystal's structure and ground state.", "r²SCAN can give a metal moments that are too large, or that the real one lacks, and can choose the wrong order."], "caution": "The crystal's structure or ground state is in some doubt; see the notes after the results.", "values": {"filled_shells": {"Ti 3d": {"electrons_per_atom": 2.8, "centre_eV": -1.98, "lower_mark_eV": -4.8, "upper_mark_eV": -0.3}, "Mo 4d": {"electrons_per_atom": 5.5, "centre_eV": -1.78, "lower_mark_eV": -3.5, "upper_mark_eV": -0.6}, "Pd 4d": {"electrons_per_atom": 9.2, "centre_eV": -4.08, "lower_mark_eV": -5.2, "upper_mark_eV": -2.5}}, "states_at_the_fermi_level_per_eV_per_atom": 0.92, "mean_states_per_eV_per_atom_in_ranges_from_the_fermi_level": {"−1.5 to 0 eV": 0.84, "−0.3 to 0 eV": 0.84, "0 to 0.3 eV": 1.2, "0 to 1.5 eV": 1.25}, "shares_at_the_fermi_level_percent": {"Ti 3d": 67, "Pd 4d": 13, "Mo 4d": 7, "the rest": 14}, "states_at_the_fermi_level_per_eV_per_atom_of_its_element": {"Ti 3d": 1.22, "Mo 4d": 0.63, "Pd 4d": 0.29}}, "structure": {"cell": {"a": 3.257, "c": 14.785}, "sites": [["Ti", "1a", 0, 0, 0], ["Ti", "2g", 0, 0, 0.1973], ["Ti", "2g", 0, 0, 0.4028], ["Mo", "1d", 0.5, 0.5, 0.5], ["Pd", "2h", 0.5, 0.5, 0.0981], ["Pd", "2h", 0.5, 0.5, 0.293]], "relaxed_in": "r²SCAN", "starting_structure": "a calculated one from the Alexandria database"}, "ground_state": {"method": "r²SCAN", "program": "our DFT code", "energy_above_hull_meV_per_atom": 54, "magnetic_order": "antiferromagnetic"}, "notes_on_the_results": {"notes": ["Within 1.5 eV of the Fermi level the density of states, per eV and atom and averaged over about 0.1 eV, is highest (1.42) at +0.35 eV. Within 1.5 eV of the Fermi level it is lowest (0.72) at −1.40 eV.", "The remaining notes are on the crystal's structure and ground state.", "In its magnetic order, a distortion strains the crystal by up to 0.4%, which is averaged out in the structure that is given."]}, "run_times": {"this_property": ["Our DFT code, r²SCAN single point with density of states (20 atoms, 198 k-points, 1,000-point k-mesh for the density of states, spin-polarised): 1.8 min on 16 vCPUs (AMD EPYC)."]}}